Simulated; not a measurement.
{"formula": "Bi3InO6", "space_group": "R-3", "property": "electronic permittivity and Born charges", "method": {"name": "HSE06 perturbation theory, with the ions held, on the structure from r²SCAN", "program": "dft", "known_error": "In our tests of HSE06 on 19 crystals without moments, the electronic permittivity was typically 2% from the measured one, and at worst 35% too low."}, "notes": ["The indices and the reflectance, at normal incidence, hold well below the gap and above the vibrations, and the polarisability is by Clausius and Mossotti's relation. A single permittivity is a mean over directions, and the single index and the reflectance follow from the mean electronic permittivity. The principal indices are listed lowest first, and the birefringence is their spread.", "Tensors have x along a and y in the plane of a and b, and a Born tensor is that of the atom at its site's listed position, with a row for each direction of the field. An element's sites are numbered in the structure's order.", "The structure's stability wasn't tested in HSE06.", "The values leave out spin–orbit coupling.", "The remaining notes are on the crystal's structure and ground state.", "With spin–orbit coupling a gap in r²SCAN is usually too narrow, so it needn't be nearer the real one than the gap without."], "structure": {"cell": {"a": 10.327, "c": 10.749}, "sites": [["Bi", "18f", 0.05, 0.2571, 0.2031], ["In", "3a", 0, 0, 0], ["In", "3b", 0, 0, 0.5], ["O", "18f", 0.0202, 0.1725, 0.8715], ["O", "18f", 0.0562, 0.2017, 0.3936]], "relaxed_in": "r²SCAN", "starting_structure": "a calculated one from the Alexandria database"}, "values": {"electronic_permittivity": 4.96, "refractive_index": 2.23, "principal_refractive_indices": [2.17, 2.254, 2.254], "birefringence": 0.084, "reflectance_below_the_gap": 0.145, "electronic_polarisability_Å3_per_formula_unit": 22.5, "electronic_permittivity_tensor": [[5.08, 0, 0], [0, 5.08, 0], [0, 0, 4.71]], "born_charges_e": [{"site": "Bi", "mean": 4.05, "tensor": [[4.3, 0.08, 0.17], [0.19, 4.19, 1.0], [0.36, 0.28, 3.67]]}, {"site": "In1", "mean": 3.31, "tensor": [[2.8, -0.02, 0], [0.02, 2.8, 0], [0, 0, 4.33]]}, {"site": "In2", "mean": 3.81, "tensor": [[4.03, 0.21, 0], [-0.21, 4.03, 0], [0, 0, 3.37]]}, {"site": "O1", "mean": -2.74, "tensor": [[-3.69, -0.57, -0.28], [-0.35, -2.82, 0.06], [-0.29, -0.02, -1.69]]}, {"site": "O2", "mean": -2.5, "tensor": [[-1.83, -0.33, -0.13], [-0.61, -2.42, -0.16], [-0.24, 0.34, -3.26]]}]}, "ground_state": {"method": "r²SCAN", "program": "dft", "energy_above_hull_meV_per_atom": 59, "magnetic_order": "none"}, "notes_on_the_results": {"notes": ["The remaining notes are on the crystal's structure and ground state.", "Without spin–orbit coupling, a wide gap in r²SCAN of an oxide of Bi is typically within about 10% of the measured edge of absorption."]}, "run_times": {"this_property": ["HSE06 single point (20 atoms, 3×3×3 k-mesh): 26 s on 16 vCPUs (AMD EPYC).", "HSE06 DFPT permittivity and Born charges with their ground state (20 atoms, 3×3×3 k-mesh): 7.2 min on 32 vCPUs (AMD EPYC).", "Together these used 4.0 vCPU-hours."]}}